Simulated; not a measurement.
{"formula": "C32H16GeI2N8", "space_group": "P-1", "property": "effective masses", "method": {"name": "r²SCAN+rVV10 without spin–orbit coupling or phonons, as the bare bands' conductivity masses, averaged over each edge's carriers at 300 K", "program": "The DFT code and BoltzTraP2 26.3.1"}, "notes": ["A carrier's mass is the harmonic mean over directions.", "The distance to the next band is the least at one k-point, among the states within 0.1 eV of the edge.", "A density-of-states mass gives the effective density of states at 300 K, and can lie under the conductivity mass where a band isn't parabolic."], "caution": "The crystal's structure or ground state is in some doubt; see the notes after the results.", "values": {"electron_mass_mₑ": 4.2, "electron_masses_by_direction_mₑ": {"at 12° from b": 2.1, "at 18° from the normal to the bc plane": 6.4, "at 19° from [1−11]": 14}, "electron_density_of_states_mass_mₑ": 4.8, "effective_density_of_conduction_states_at_300_K_per_cm3": 2.6e+20, "conduction_bottom_at": "Γ", "distance_to_the_next_conduction_band_eV": 0.01, "hole_mass_mₑ": 5.5, "hole_masses_by_direction_mₑ": {"at 13° from [110]": 3.0, "at 14° from [10−1]": 6.3, "at 9° from [1−11]": 19}, "hole_density_of_states_mass_mₑ": 4.5, "effective_density_of_valence_states_at_300_K_per_cm3": 2.4e+20, "valence_top_at": "Γ", "distance_to_the_next_valence_band_eV": 0.43}, "structure": {"cell": {"a": 7.377, "b": 8.567, "c": 11.4, "alpha": 72.72, "beta": 77.59, "gamma": 86.34}, "sites": [["Ge", "1a", 0, 0, 0], ["C", "2i", 0.0033, 0.2176, 0.1613], ["C", "2i", 0.0267, 0.67, 0.6481], ["C", "2i", 0.061, 0.7785, 0.7105], ["C", "2i", 0.1055, 0.7063, 0.5208], ["C", "2i", 0.1736, 0.9166, 0.6481], ["C", "2i", 0.1786, 0.0021, 0.7391], ["C", "2i", 0.1891, 0.3136, 0.9633], ["C", "2i", 0.2175, 0.845, 0.4583], ["C", "2i", 0.254, 0.9515, 0.5212], ["C", "2i", 0.2626, 0.2237, 0.7929], ["C", "2i", 0.3155, 0.4315, 0.8693], ["C", "2i", 0.3614, 0.3747, 0.7634], ["C", "2i", 0.3934, 0.574, 0.8711], ["C", "2i", 0.4374, 0.399, 0.3425], ["C", "2i", 0.4868, 0.4572, 0.6569], ["C", "2i", 0.4832, 0.3416, 0.2365], ["N", "2i", 0.0717, 0.9177, 0.8525], ["N", "2i", 0.1184, 0.3259, 0.0764], ["N", "2i", 0.1617, 0.19, 0.9141], ["N", "2i", 0.2698, 0.1397, 0.7122], ["H", "2i", 0.0588, 0.4375, 0.3024], ["H", "2i", 0.0814, 0.6267, 0.4673], ["H", "2i", 0.2761, 0.8683, 0.3589], ["H", "2i", 0.3417, 0.0578, 0.4738], ["H", "2i", 0.3397, 0.3312, 0.4249], ["H", "2i", 0.3594, 0.6173, 0.9533], ["H", "2i", 0.4195, 0.2303, 0.2377], ["H", "2i", 0.4746, 0.5921, 0.422], ["I", "2i", 0.2767, 0.8341, 0.1047]], "relaxed_in": "r²SCAN+rVV10", "starting_structure": "a measured one from the Crystallography Open Database"}, "ground_state": {"method": "r²SCAN+rVV10", "program": "dft", "energy_above_hull_meV_per_atom": 220, "magnetic_order": "none"}, "notes_on_the_results": {"notes": ["The remaining notes are on the crystal's structure and ground state.", "In our tests on crystals of molecules, so narrow a gap in r²SCAN+rVV10 was typically 25 to 40% narrower than HSE06's, which may itself be too narrow."], "on_the_method": {"known_error": "We have no test on crystals of molecules or on bands as narrow as its electrons' and holes', whose masses depend strongly on the functional, and whose real carriers often hop as small polarons."}}, "run_times": {"this_property": ["r²SCAN+rVV10 single point with band energies, 5 runs (59 atoms, 18 k-points): from 16 s (bands at 28 k-points) to 1.7 min (bands at 291 k-points) on 16 vCPUs, summing to 3.7 min.", "BoltzTraP2, band interpolation and Boltzmann transport (59 atoms, 3 bands, 341 irreducible k-points): 3 s on 4 vCPUs (Intel Xeon).", "Together these used 60 vCPU-minutes."]}}